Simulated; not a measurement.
{"formula": "VRu2Rh8", "space_group": "C2/m", "property": "electric field gradients and quadrupole couplings", "method": {"name": "r²SCAN", "program": "dft", "known_error": "In our tests on 74 crystals, 83 quadrupole couplings of various elements lay typically 10% from the measured ones, and within 25% four times in five, though small ones can be far off."}, "notes": ["The gradients are for atoms at rest. Vzz is the tensor's principal value of largest size. A coupling is the size of eQVzz/h, for the isotope's tabulated quadrupole moment Q (Stone, IAEA, INDC(NDS)-0833, 2021). A site's number counts its element's sites in the structure's order."], "caution": "Some of these results are doubtful; see the notes after them.", "structure": {"cell": {"a": 13.674, "b": 3.79, "c": 5.98, "beta": 105.11}, "sites": [["V", "2a", 0, 0, 0], ["Ru", "4i", 0.2743, 0, 0.3691], ["Rh", "4i", 0.093, 0, 0.448], ["Rh", "4i", 0.1809, 0, 0.9159], ["Rh", "4i", 0.3653, 0, 0.8169], ["Rh", "4i", 0.454, 0, 0.2676]], "relaxed_in": "r²SCAN", "starting_structure": "a calculated one from the Alexandria database"}, "values": {"sites": {"V": {"Vzz_1e21_V_per_m2": -0.36, "asymmetry": 0.62, "Vzz_axis": "at 31° to its shortest bond (to Rh)", "isotope": "51V", "quadrupole_coupling_size_MHz": 0.447, "highest_NQR_line_MHz": 0.092}, "Ru": {"Vzz_1e21_V_per_m2": 1.56, "asymmetry": 0.49, "isotope": "101Ru", "quadrupole_coupling_size_MHz": 17.4, "highest_NQR_line_MHz": 4.99}, "Rh1": {"Vzz_1e21_V_per_m2": -1.19, "asymmetry": 0.41}, "Rh2": {"Vzz_1e21_V_per_m2": -1.24, "asymmetry": 0.88}, "Rh3": {"Vzz_1e21_V_per_m2": -1.89, "asymmetry": 0.52}, "Rh4": {"Vzz_1e21_V_per_m2": 1.42, "asymmetry": 0.65}}}, "ground_state": {"method": "r²SCAN", "program": "dft", "energy_above_hull_meV_per_atom": 41, "magnetic_order": "none"}, "notes_on_the_results": {"notes": ["At V, a coarser mesh of k-points changes the gradient by 10%.", "By Löwdin's projections, V's d orbitals hold 3.76 electrons, and dxy + dx²−y² − (dxz + dyz)/2 − dz² is −0.03, with z along the axis of Vzz. These counts move charge from anions to cations, so they compare only between sites with like neighbours, and to about 0.03 electron. A positive imbalance makes Vzz more positive, but uneven p orbitals, which aren't counted, often outweigh it.", "At Ru, Rh1, Rh2, Rh3 and Rh4, a coarser mesh of k-points may change the gradient by up to a quarter, or by 0.04 × 10²¹ V/m² where it is small.", "Where the asymmetry is near 1, Vzz's sign and axis say little."]}, "run_times": {"this_property": ["r²SCAN single point with electric field gradients, 2 runs (11 atoms): 24 s (588 k-points) and 26 s (1,296 k-points) on 16 vCPUs.", "r²SCAN single point (11 atoms, 588 k-points): 35 s on 16 vCPUs (Intel Xeon).", "Together these used 23 vCPU-minutes."]}}